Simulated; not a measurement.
{"formula": "KTlReCl6", "space_group": "P-31c", "property": "band gap", "method": {"name": "HSE06, without phonons or spin–orbit coupling", "program": "dft", "known_error": "In our one test on a magnet of a 4d or 5d metal HSE06's gap was about 2 eV wider than the measured one, and in 44 magnetic insulators of 3d metals it missed by 0.7 eV on average."}, "notes": ["HSE06's band edges were sought on its k-mesh, at points where the ground state's bands lie at or near their edges, and where its own levels pointed to a narrower gap. So a place that symmetry doesn't fix is usually taken from those bands, and is only rough.", "Excitations within a partly filled d shell can absorb light far below this gap.", "Spin–orbit coupling, which is left out, may change this gap.", "Coordinates of k are in the reciprocal axes of the conventional cell.", "The remaining notes are on the crystal's structure and ground state.", "The magnetic orders were compared without spin–orbit coupling, which is strong on Re, and can change which is lowest.", "r²SCAN+rVV10 can choose the wrong magnetic order, or give one to a crystal that really has none."], "structure": {"cell": {"a": 7.453, "c": 11.207}, "sites": [["K", "2c", "1/3", "2/3", 0.25], ["Tl", "2b", 0, 0, 0], ["Re", "2d", "2/3", "1/3", 0.25], ["Cl", "12i", 0.0738, 0.4083, 0.6281]], "relaxed_in": "r²SCAN+rVV10", "starting_structure": "a calculated one from the Alexandria database"}, "values": {"band_gap_eV": 2.96, "gap_type": "indirect", "valence_top_at": "near k = (0.33, 0.33, 0.17)", "conduction_bottom_at": "L", "least_direct_gap_eV": 3.02, "least_direct_gap_at": "near k = (0.33, 0.33, 0.17)", "band_gap_with_spin_orbit_eV": null}, "ground_state": {"method": "r²SCAN+rVV10", "program": "dft", "energy_above_hull_meV_per_atom": 91, "band_gap_eV": 1.95, "band_gap_with_spin_orbit_eV": 1.63, "magnetic_order": "antiferromagnetic"}, "notes_on_the_results": {"notes": ["HSE06 with spin–orbit coupling isn't set up here for magnets. The change that the coupling makes in r²SCAN+rVV10 would leave a gap of 2.64 eV, but what it does to this partly filled shell there needn't hold in HSE06."]}, "run_times": {"this_property": ["HSE06 single point with band energies (18 atoms, 18 k-points, bands at 4 k-points, spin-polarised): 91 s on 16 vCPUs (AMD EPYC)."]}}